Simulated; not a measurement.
{"formula": "SrHfO3", "space_group": "I4/mcm", "property": "relaxed structure and formation energy", "method": {"name": "r²SCAN", "program": "dft", "known_error": "On oxides and halides in our tests, it missed measured formation enthalpies by 0.07 eV per atom and volumes by 1% on average. Its competing phases and elements may have used one too. Put on one zero, their energies agreed within 0.13 meV per atom in nine of ten, but about one magnetic run in fifty ended in another state."}, "notes": ["A learned potential took the relaxation's first steps, and DFT finished it. No distortion of lower symmetry was looked for, except any that an order of spins or orbitals brings, so the crystal may be unstable against one.", "The values with spin–orbit coupling rest on a further run, with no atom moved. All the others leave it out.", "The hull is built from a list of measured and predicted phases of these elements, in the same method. Most of those were relaxed by a learned potential and then loosely by DFT, which in a few left the potential's cell as it was.", "In our tests the cohesive energies of 22 transition metals missed by 0.4 eV per atom on average, and a compound carries its elements' errors in proportion.", "A label such as O1 counts that element's sites, in the structure's order.", "The formation energy is relative to fcc Sr (ferromagnetic in r²SCAN, unlike the real metal; the moments lower that metal by about 8 meV per Sr atom), hcp Hf and O₂ molecules.", "A real form can lie above another if it is made at high pressure or temperature. DFT can also misrank two forms, as r²SCAN puts rutile above anatase, and hcp Co above bcc.", "The gap in r²SCAN is typically 20 to 30% too narrow, by our tests.", "With spin–orbit coupling a gap in r²SCAN is usually too narrow, so it needn't be nearer the real one than the gap without."], "values": {"formation_energy_eV_per_atom": -3.645, "energy_above_hull_meV_per_atom": 7, "cohesive_energy_eV_per_atom": 6.98, "band_gap_eV": 4.7, "gap_is_direct": false, "least_direct_gap_eV": 4.73, "density_g_per_cm3": 7.63, "volume_Å3_per_atom": 13.68, "magnetic_order": "none", "formation_energy_with_spin_orbit_eV_per_atom": -3.643, "band_gap_with_spin_orbit_eV": 4.58, "least_direct_gap_with_spin_orbit_eV": 4.58, "dimensions_of_bonding": 3, "is_polar": false, "nearest_neighbours_Å": {"Hf–O": 2.07, "Sr–O": 2.61}, "neighbours": {"Sr": "12 O (4 at 2.61, 4 at 2.87 and 4 at 3.23 Å) [distorted SrO₁₂ cuboctahedron]", "Hf": "6 O (2 at 2.07 and 4 at 2.08 Å) [HfO₆ octahedron]", "O1": "2 Hf at 2.07 Å (180° apart) and 4 Sr at 2.87 Å", "O2": "2 Hf at 2.08 Å (156° apart) and 4 Sr (2 at 2.61 and 2 at 3.23 Å)"}, "shortest_distances_of_other_pairs_Å": {"Sr–Hf": 3.54}, "lowest_mixture_of_other_formulas": [{"formula": "Sr4Hf3O10", "space_group": "Cmce", "share_of_atoms": 0.773, "formation_energy_eV_per_atom": -3.562, "structure_is_from": "the Materials Project"}, {"formula": "Sr2Hf7O16", "space_group": "R-3", "share_of_atoms": 0.227, "formation_energy_eV_per_atom": -3.738, "structure_is_from": "the Materials Project"}], "energy_above_that_mixture_meV_per_atom": -43}, "measured": ["Measured on SrHfO3 (cubic perovskite, Pm-3m): band gap 6.1 eV.", "Measured on SrHfO3 (Pnma): band gap 6.1 eV (film, spectroscopic ellipsometry).", "Measured on SrHfO3 (orthorhombic perovskite, Pnma): density 7.6 g/cm³.", "Measured on SrHfO3 (perovskite): density 7.74 g/cm³ (from unit-cell volume).", "Measured on SrHfO3 (Pnma): formation enthalpy -426.26 kcal/mol (298 K).", "Measured on SrHfO3 (Pnma): formation enthalpy -3.697 eV/atom (298 K, Kubaschewski's thermochemical tables).", "Measured on SrHfO3 (monoclinic): formation enthalpy -1827 kJ/mol."], "structure": {"cell": {"a": 5.742, "c": 8.295}, "sites": [["Sr", "4b", 0, 0.5, 0.25], ["Hf", "4c", 0, 0, 0], ["O", "4a", 0, 0, 0.25], ["O", "8h", 0.1958, 0.6958, 0]], "relaxed_in": "r²SCAN", "before_relaxation": {"source": "a calculated one from the Materials Project", "space_group": "I4/mcm", "cell": {"a": 5.728, "c": 8.266}, "sites": [["Sr", "4b", 0, 0.5, 0.25], ["Hf", "4c", 0, 0, 0], ["O", "4a", 0, 0, 0.25], ["O", "8h", 0.1984, 0.6984, 0]]}}, "notes_on_the_results": {"notes": ["Through its 12 O, Sr shares faces with 6 Sr and 8 Hf, and corners with 12 Sr. Through its 6 O, Hf shares faces with 8 Sr, and corners with 6 Hf (Hf–O–Hf 156 to 180°).", "The crystal lies 7 meV per atom above another structure of this formula, one from the Materials Project in space group Pnma. That structure has a formation energy of −3.652 eV per atom and 13.6 Å³ per atom, and is listed with 20 atoms in its primitive cell. On its own mesh of k-points, that structure's gap is 4.8 eV in r²SCAN. The Materials Project or the COD lists a sample in that space group.", "The relaxed crystal is itself among the listed phases, one from the Materials Project, and the Materials Project or the COD lists a sample in its space group.", "No moments survive from a start with parallel spins.", "The band gap is indirect, from the zone-boundary point k = (0.5, 0.5, 0) to Γ. The least direct gap lies at Γ. Here k is in the reciprocal axes of the conventional cell."]}, "run_times": {"relaxation_and_ground_state": ["r²SCAN single point, 3 runs (10 atoms): from 6 s (75 k-points) to 22 s (75 k-points, spin-polarised) on 4 vCPUs, summing to 44 s.", "r²SCAN relaxation (10 atoms, 75 k-points, 5 steps): 9 s on 4 vCPUs (Intel Xeon Platinum 8488C).", "r²SCAN single point with band energies, 2 runs (10 atoms, 75 k-points): 4 s (bands at 17 k-points) and 6 s (bands at 60 k-points) on 4 vCPUs (AMD EPYC 9R45).", "r²SCAN+SOC single point with band energies, 2 runs (10 atoms, 75 k-points): 19 s (bands at 10 k-points) and 26 s (with a search for the band edges over many further k-points) on 4 vCPUs (Intel Xeon).", "Together these used 7.2 vCPU-minutes."]}}